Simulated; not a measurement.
{"formula": "Hf3Ni4Bi4", "space_group": "I-42m", "property": "spin–orbit splittings at the band edges", "method": {"name": "r²SCAN with spin–orbit coupling", "program": "dft", "known_error": "In our tests on 11 semiconductors with no atom heavier than tellurium, r²SCAN's split-off energies were typically 5% under the measured ones (in Carrier and Wei, arXiv:cond-mat/0403409), while its gaps are usually too narrow, and its spin splittings have had only one test against measurement (Sakano et al., arXiv:1205.3005)."}, "notes": ["The bands, and so the gap, were made self-consistent with spin–orbit coupling, with no atom moved.", "Coordinates of k are in the reciprocal axes of the conventional cell.", "The remaining notes are on the crystal's structure and ground state.", "Without spin–orbit coupling, the gap in r²SCAN of a compound of Pb, Bi or Po can be far wider than the real one, as it is in PbTe and Bi₂Te₃."], "caution": "Some of these results are doubtful; see the notes after them.", "values": {"r²SCAN_gap_without_the_coupling_eV": 0.52, "r²SCAN_gap_with_the_coupling_eV": 0.5, "valence_top_at": "near k = (0.52, 0.48, 0)", "conduction_bottom_at": "near k = (0.01, 0, 1)", "valence_spin_splitting_meV": 31, "valence_spin_splitting_coefficient_α_eV_Å": 0.53, "conduction_spin_splitting_meV": 13, "conduction_spin_splitting_coefficient_α_eV_Å": 0.43}, "structure": {"cell": {"a": 6.18, "c": 12.161}, "sites": [["Hf", "2a", 0, 0, 0], ["Hf", "4d", 0, 0.5, 0.25], ["Ni", "8i", 0.2339, 0.2339, 0.1305], ["Bi", "4c", 0, 0.5, 0], ["Bi", "4e", 0, 0, 0.2686]], "relaxed_in": "r²SCAN", "starting_structure": "a calculated one from the Open Quantum Materials Database"}, "ground_state": {"method": "r²SCAN", "program": "dft", "energy_above_hull_meV_per_atom": 0, "magnetic_order": "none"}, "notes_on_the_results": {"notes": ["In so narrow a gap the coupling may have inverted the bands, which this calculation doesn't check.", "Without the coupling, the conduction edge at the zone-boundary point k = (0, 0, 1) has three levels within 165 meV. With it, the second pair of levels there lies 116 meV higher than the first, and the third 188 meV higher. The closest fit to one threefold level has a split-off energy of 83 meV, with the reverse of the coupling's sign in p orbitals. That doesn't count as a value, since the fit misses one of the levels by 16 meV.", "Without the coupling, the valence edge isn't a threefold level that lies clear of the other bands, so it gets no split-off energy.", "Spins at the valence edge: the band's two branches lie 31 meV apart. The edge lies 0.030 Å⁻¹ from the zone-boundary point k = (0.5, 0.5, 0), where time reversal makes them meet, and 8.5 meV higher than the band there. Near that point they part by 2αk, with a linear coefficient α of 0.53 eV Å along [1 −1 0] and next to nothing across it. The spins keep mostly to one axis, along [1 1 0]. Their component along it makes up 99% of their squared length, with each direction of k weighted by its splitting squared. The points that are equivalent to it, or nearly, have other axes, and over them all the share is 50%. Rashba's pattern makes up 57% of the spins' squared length, with the same weights.", "Spins at the conduction edge: the band's two branches lie 13 meV apart. The edge lies 0.015 Å⁻¹ from the zone-boundary point k = (0, 0, 1), where time reversal makes them meet, and 3.2 meV lower than the band there. Near that point they part by 2αk, with a linear coefficient α of 0.43 eV Å across [0 0 1] and next to nothing along it. The spins turn the opposite way to k as k goes round the point, in Dresselhaus's pattern. Their component along any one axis makes up at most 50% of their squared length, with each direction of k weighted by its splitting squared. Rashba's pattern makes up 0% of the spins' squared length, with the same weights."]}, "run_times": {"this_property": ["r²SCAN+SOC single point with band energies (11 atoms, 75 k-points, with a search for the band edges over many further k-points): 47 s on 16 vCPUs (AMD EPYC)."]}}